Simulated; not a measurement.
{"formula": "Pb4HgBr8", "space_group": "C2/m", "property": "relaxed structure and formation energy", "method": {"name": "r²SCAN+rVV10", "program": "dft"}, "notes": ["A learned potential took the relaxation's first steps, and DFT finished it. No distortion of lower symmetry was looked for, except any that an order of spins or orbitals brings, so the crystal may be unstable against one.", "The values with spin–orbit coupling rest on a further run, with no atom moved. All the others leave it out. In our tests on four compounds of Pb, formation energies lay 0.12 eV per atom below measured enthalpies on average without the coupling, and 0.03 below with it.", "The hull is built from a list of measured and predicted phases of these elements, in the same method. Most of those were relaxed by a learned potential and then loosely by DFT, which in a few left the potential's cell as it was.", "Without spin–orbit coupling, which lowers free atoms of Tl, Pb, Bi and Po, the cohesive energy is too high.", "A label such as Pb1 counts that element's sites, in the structure's order.", "The formation energy is relative to fcc Pb, solid Hg and solid Br₂.", "Without spin–orbit coupling, the gap in r²SCAN+rVV10 of a halide of Tl or Pb is typically about 10% too narrow.", "With spin–orbit coupling a gap in r²SCAN+rVV10 is usually too narrow, so it needn't be nearer the real one than the gap without."], "caution": "Some of these results are doubtful; see the notes after them.", "values": {"formation_energy_eV_per_atom": -0.901, "energy_above_hull_meV_per_atom": 73, "cohesive_energy_eV_per_atom": 2.82, "band_gap_eV": 2.09, "gap_is_direct": false, "least_direct_gap_eV": 2.18, "density_g_per_cm3": 5.83, "volume_Å3_per_atom": 36.57, "magnetic_order": "none", "formation_energy_with_spin_orbit_eV_per_atom": -0.807, "band_gap_with_spin_orbit_eV": 1.66, "least_direct_gap_with_spin_orbit_eV": 1.73, "dimensions_of_bonding": 3, "is_polar": false, "nearest_neighbours_Å": {"Pb–Br": 2.94, "Hg–Br": 3.52}, "neighbours": {"Pb1": "6 Br at 2.94 to 3.14 Å [PbBr₆ octahedron, angles 82 to 111°]", "Pb2": "7 Br at 3.00 to 3.37 Å", "Hg": "6 Br (2 at 3.52 and 4 at 3.68 Å)", "Br1": "3 Pb (1 at 2.94 and 2 at 3.04 Å) and 1 Hg at 3.52 Å", "Br2": "3 Pb (1 at 3.00 and 2 at 3.06 Å)", "Br3": "3 Pb (2 at 3.01 and 1 at 3.14 Å) and 2 Hg at 3.68 Å", "Br4": "4 Pb (2 at 3.08, 1 at 3.20 and 1 at 3.37 Å)"}, "lowest_mixture_of_other_formulas": [{"formula": "PbBr2", "space_group": "Pnma", "share_of_atoms": 0.923, "formation_energy_eV_per_atom": -1.055, "structure_is_from": "the Materials Project"}, {"formula": "Hg", "share_of_atoms": 0.077}], "energy_above_that_mixture_meV_per_atom": 73}, "structure": {"cell": {"a": 23.296, "b": 4.452, "c": 14.242, "beta": 139.94}, "sites": [["Pb", "4i", 0.1454, 0, 0.4584], ["Pb", "4i", 0.3746, 0, 0.2058], ["Hg", "2a", 0, 0, 0], ["Br", "4i", 0.0482, 0, 0.8185], ["Br", "4i", 0.2503, 0, 0.8848], ["Br", "4i", 0.3521, 0, 0.6803], ["Br", "4i", 0.4065, 0, 0.4679]], "relaxed_in": "r²SCAN+rVV10", "before_relaxation": {"source": "a calculated one from the Alexandria database", "space_group": "C2/m", "cell": {"a": 21.43, "b": 4.501, "c": 14.42, "beta": 130}, "sites": [["Pb", "4i", 0.1439, 0, 0.4589], ["Pb", "4i", 0.3414, 0, 0.1746], ["Hg", "2a", 0, 0, 0], ["Br", "4i", 0.0404, 0, 0.7619], ["Br", "4i", 0.2847, 0, 0.9198], ["Br", "4i", 0.3284, 0, 0.6574], ["Br", "4i", 0.3757, 0, 0.4187]]}}, "notes_on_the_results": {"notes": ["The crystal's relaxation moved far from the starting structure.", "Through its 6 Br, Pb1 shares a face with 1 Hg, edges with 6 Pb, and corners with 2 Pb (Pb–Br–Pb 127°) and 4 Hg. Through its 7 Br, Pb2 shares edges with 7 Pb, and corners with 2 Pb and 2 Hg. Through its 6 Br, Hg shares faces with 2 Pb, edges with 2 Hg, and corners with 12 Pb.", "No moments survive from a start with parallel spins.", "The band gap is indirect, from a point near k = (0.11, 0.48, −0.03) to the zone-boundary point k = (1, 0, 0). The least direct gap lies at the zone-boundary point k = (1, 0, 0). Here k is in the reciprocal axes of the conventional cell."], "on_the_method": {"known_error": "On compounds with a large volume per atom in our tests, it missed measured formation enthalpies by 0.06 eV per atom and volumes by 1.7% on average. Its competing phases and elements may have used any of our builds. Put on one zero, their energies agreed within 0.13 meV per atom in nine of ten, but about one magnetic run in fifty ended in another state."}}, "run_times": {"relaxation_and_ground_state": ["The learned potential PET-MAD, first guess at the structure, which DFT may not use (13 atoms): 14 s on 4 vCPUs (AMD EPYC).", "r²SCAN+rVV10 single point, 2 runs (13 atoms, 24 k-points): 12 s and 39 s (spin-polarised) on 4 vCPUs (Intel Xeon).", "r²SCAN+rVV10 relaxation, 3 runs (13 atoms): from 9 s (20 k-points, 4 steps) to 19 s (24 k-points, 11 steps) on 16 vCPUs, summing to 46 s.", "r²SCAN+rVV10 single point with band energies, 3 runs (13 atoms, 20 k-points): from 11 s (bands at 33 k-points) to 13 s (bands at 62 k-points) on 16 vCPUs (Intel Xeon), summing to 35 s.", "r²SCAN+rVV10+SOC single point with band energies, 2 runs (13 atoms, 24 k-points): 20 s (with a search for the band edges over many further k-points) and 23 s (bands at 12 k-points) on 16 vCPUs (Intel Xeon).", "Together these used 37 vCPU-minutes."]}}